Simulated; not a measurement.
{"formula": "La4AuIn3", "space_group": "P4/mmm", "property": "Bader charges", "method": {"name": "r²SCAN, with Bader's analysis of the density", "program": "our DFT code", "known_error": "In our tests on over 100 crystals, our DFT code's and VASP's mean charges of an element differed by 0.01 e in the median, and by about 0.3 e at most, in perchlorates, where our DFT code's match a calculation with all the electrons."}, "notes": ["Sites are numbered by element in the order of the structure's list, and are given only where an element's atoms differ by 0.05 e or more.", "A Bader charge is not an oxidation state: in a salt it's usually smaller, and in an alloy it also counts how the atoms share the space.", "Our own script averages the atoms' charges, and gives any maximum of the density on a bond between two like atoms of a non-metal or metalloid to those atoms.", "Electrons between the atoms, as in an electride, count as an atom's unless the density has a maximum there.", "The values leave out spin–orbit coupling."], "caution": "The crystal's structure or ground state is in some doubt; see the notes after the results.", "values": {"mean_charges_e": {"La": 1.25, "Au": -1.48, "In": -1.17}, "charges_of_unlike_sites_e": {"La1": 1.33, "La2": 1.17}, "mean_basin_volumes_Å3": {"La": 25.4, "Au": 30.9, "In": 35.4}}, "structure": {"cell": {"a": 3.749, "c": 17}, "sites": [["La", "2g", 0, 0, 0.1111], ["La", "2g", 0, 0, 0.3702], ["Au", "1c", 0.5, 0.5, 0], ["In", "1d", 0.5, 0.5, 0.5], ["In", "2h", 0.5, 0.5, 0.2403]], "relaxed_in": "r²SCAN", "starting_structure": "a calculated one from the Alexandria database"}, "ground_state": {"method": "r²SCAN", "program": "our DFT code", "energy_above_hull_meV_per_atom": 37, "magnetic_order": "ferromagnetic", "kind_of_order_is_decided_in_this_method": false}, "notes_on_the_results": {"notes": ["The remaining notes are on the crystal's structure and ground state.", "The magnetic order is undecided, since the lowest states are too close to rank with confidence. DFT often gives a metal weak moments that the real one lacks, so this one's may not be real.", "The moments vanish in a run with spin–orbit coupling, so the magnetic order that is given may exist only without it."]}, "run_times": {"this_property": ["Our DFT code, r²SCAN single point with Bader charges (8 atoms, 507 k-points, spin-polarised): 34 s on 16 vCPUs (AMD EPYC)."]}}